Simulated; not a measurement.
{"formula": "Li4Pm3TmTe8", "space_group": "R-3m", "property": "band gap", "method": {"name": "HSE06, without phonons or spin–orbit coupling, but for the values that name the coupling", "program": "our DFT code", "known_error": "In our tests on six semiconductors with 4f electrons in the core, HSE06's gap was narrower than the measured one, mostly an edge of absorption, by 0.35 eV on average and by up to 0.6."}, "notes": ["Whether the gap is direct is left open, since the calculated cell is nearly 4 copies of a smaller one, whose bands it folds together.", "Real 4f levels can lie within the gap, and absorb light below it.", "The remaining notes are on the crystal's structure and ground state.", "Pm and Tm are calculated as trivalent, with their 4f electrons held in the core, so those moments and levels are left out. Their PAW files are pslibrary's, regenerated with an added f projector that was set by agreement with VASP.", "Tm's empty 4f level may really lie below the conduction band, and narrow the gap.", "The ground state's values with spin–orbit coupling are our DFT code's without it, plus the changes that VASP finds in r²SCAN, since our DFT code can't add it with our PAW files that hold 4f electrons in the core."], "caution": "The crystal's structure or ground state is in some doubt; see the notes after the results.", "structure": {"cell": {"a": 8.757, "c": 21.126}, "sites": [["Li", "3a", 0, 0, 0], ["Li", "9e", 0.5, 0, 0], ["Pm", "9d", 0.5, 0, 0.5], ["Tm", "3b", 0, 0, 0.5], ["Te", "6c", 0, 0, 0.2539], ["Te", "18h", 0.1625, 0.8375, 0.5856]], "relaxed_in": "r²SCAN+rVV10", "starting_structure": "a calculated one from the Alexandria database"}, "values": {"band_gap_eV": 1.38, "gap_type": null, "least_direct_gap_eV": null, "band_gap_with_spin_orbit_eV": 1.12}, "ground_state": {"method": "r²SCAN+rVV10", "program": "our DFT code", "energy_above_hull_meV_per_atom": 0, "band_gap_eV": 1.07, "band_gap_with_spin_orbit_eV": 0.81, "magnetic_order_without_4f_moments": "none"}, "notes_on_the_results": {"notes": ["The gap with spin–orbit coupling is HSE06's, less the 0.26 eV that the coupling takes from the gap in VASP's r²SCAN on this structure. That is only an estimate, and may be too wide, since VASP's band edges weren't searched for. The coupling can't be added in our DFT code, since our PAW files with 4f electrons in the core are only scalar-relativistic.", "The remaining notes are on the crystal's structure and ground state.", "The ground state's band edges weren't searched for again with spin–orbit coupling, so its gap with that may be too wide."]}, "run_times": {"this_property": ["Our DFT code, HSE06 single point with band energies (16 atoms, 3×3×3 k-mesh, bands at 2 k-points): 2.9 min on 16 vCPUs (Intel Xeon)."]}}